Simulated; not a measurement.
{"formula": "ZnS", "space_group": "P6_3mc", "property": "point defect", "of": {"defect": "interstitial H"}, "method": {"name": "r²SCAN supercell at one k-point, searched from several starting structures in PBEsol, corrected for its size, and set against HSE06's band edges, with the energies of the states that are stable or nearly so from a larger supercell of 96 atoms", "program": "VASP 6.6.1, with our DFT code for the band edges and the permittivity, and pydefect 0.10.1 for the correction", "known_error": "Hydrogen's levels were 0.07 eV from measured ones on average in eight semiconductors, though in wide gaps it came out deep where a shallow state is also seen; formation energies were 0.5 eV off for Schottky and Frenkel pairs, nearly all in halides, and a like calculation of neutral oxygen vacancies was 0.8 eV off; those tests had no larger supercell."}, "notes": ["Charges from +1 to −1 were calculated, in a supercell of 48 atoms whose images lie 9.8 Å apart. There, at one mean-value k-point, away from Γ, VASP relaxed 14 defect structures with PBEsol, and then, with r²SCAN, the best at each charge that the defect held. A relaxation stops, often at its first step in the second functional, once it is predicted to gain under 4 meV more in the first or 8 meV in the second, and that gain is counted. One that runs out of steps may have up to 50 meV left. The size correction (after Kumagai and Oba) uses a static permittivity of 8.2 to 8.8 by axis.", "H₂ is taken as no richer than at 1000 K and 1 bar, and all else is at 0 K. Steam and hydrogen's other gaseous compounds are counted only as solids at 0 K, so in a crystal that hydrogen reduces easily the true formation energy is higher.", "The remaining notes are on the crystal's structure and ground state.", "The gap in r²SCAN is typically 20 to 30% too narrow, by our tests."], "caution": "Some of these results are doubtful; see the notes after them.", "values": {"host_band_gap_eV": 3.44, "stable_charges": [1, -1], "transition_levels": [{"charges": "+1/-1", "above_valence_band_eV": 2.15, "below_conduction_band_eV": 1.29}], "formation_energy_with_fermi_level_at_valence_band_top_eV": {"+1": 0.4, "0": 2.99, "-1": 4.7}, "formation_energy_with_fermi_level_in_mid_gap_eV": 2.12, "growth_for_these_energies": {"favours_the_defect": "most", "chemical_potentials_from_elements_at_0_K_eV": {"H": -0.71}, "in_equilibrium_with": ["H₂ gas at 1000 K and 1 bar"]}, "capture_of_a_carrier": {"charge_before": 0, "captures": "electron", "zero_phonon_line_eV": 1.72, "relaxation_energy_eV": 1.02, "mean_phonon_energy_meV": 23, "huang_rhys_factor": 43.5, "classical_barrier_to_nonradiative_capture_eV": 0.12, "emission_peak_if_radiative_eV": 0.71, "emission_width_at_300_K_eV": 0.56}}, "structure": {"cell": {"a": 3.806, "c": 6.245}, "sites": [["Zn", "2b", "1/3", "2/3", 0], ["S", "2b", "1/3", "2/3", 0.3743]], "relaxed_in": "r²SCAN", "starting_structure": "a measured one from the Crystallography Open Database"}, "ground_state": {"method": "r²SCAN", "program": "our DFT code", "energy_above_hull_meV_per_atom": 0, "magnetic_order": "none"}, "notes_on_the_results": {"notes": ["Aligned by the mean electrostatic potential, HSE06's valence-band top lies 0.46 eV below r²SCAN's, and its conduction-band bottom 0.20 eV above r²SCAN's, whose gap is 2.78 eV with the supercell's settings. Unless it is said below, a deep level stays put while those edges move, so its depth changes by that edge's shift.", "With r²SCAN, VASP also relaxed the states that are stable or nearly so in a larger supercell, of 96 atoms whose images lie 12.5 Å apart, and corrected them likewise. That changed their energies by +0.03 eV at +1, −0.01 eV at 0 and +0.04 eV at −1. The results include those changes, while the structures, the relaxation that follows a capture and any other state's energy are the first cell's. Counting from the valence-band top, the first cell alone gave (+1/−1) at 2.15 eV.", "The level (+1/−1) takes more than one electron at once (negative U), and there the charge 0 lies 0.44 eV higher.", "At a charge of +1, it has 1 S at 1.36 Å, and one Zn atom has moved 0.9 Å away from it. At a charge of −1, it has 2 Zn at 1.75 Å.", "At a charge of 0 the defect can capture an electron from the conduction-band bottom, which frees 1.72 eV. The atoms then move, by 5.5 amu^½ Å in mass-weighted distance, and give 1.02 eV to phonons, so the emission peaks at 0.71 eV. Of that relaxation, 0.16 eV is the correction for the cell's size, mostly for the ions' polarisation beyond it. The motion and its forces are only those within the cell. By the forces that set off that motion, the phonons' mean energy is 23 meV, and so the Huang–Rhys factor is 43. That makes the band 0.36 eV wide at half its height in the cold, and 0.56 eV at 300 K. The two states' parabolas cross 0.12 eV up, which is the classical barrier to capture without light. Any error in HSE06's gap passes into these energies. This capture is at the level (0/−1), 1.71 eV above the valence-band top and 1.72 eV below the conduction-band bottom. That isn't among the levels above, since the state at a charge of 0 misses being stable by 0.44 eV where it comes nearest. In that state, with one unpaired electron and 53% of the atoms' spin on one H, it has 3 Zn at 2.13 to 2.53 Å and 1 S at 2.55 Å. Stiff modes rule the phonons' mean energy, so the Huang–Rhys factor is a lower bound. In our tests in GaN, this method's emission peaks were 0.15 to 0.9 eV too low.", "Only the nearest neighbours are listed, so longer bonds may be left out. HSE06 often makes so wide a gap too narrow, by a few tenths of an eV or, in the widest, by over 2 eV, so levels may lie further from one edge or both than is given, and one just inside the true gap may be missed. The edges' error also passes into the formation energies of charged states, and of those with a shallow or localised carrier.", "Another form of this crystal is 3 meV per atom lower, so this one may be unstable to a distortion that this supercell can't hold."]}, "run_times": {"this_property": ["Our DFT code, r²SCAN single point (4 atoms, 144 k-points): 4 s on 4 vCPUs (Intel Xeon 6975P-C).", "Our DFT code, HSE06 single point (4 atoms, 144 k-points): 5 s on 16 vCPUs (AMD EPYC).", "Our DFT code, r²SCAN single point with band energies (4 atoms, 320 k-points, bands at 4 k-points): 2 s on 4 vCPUs (AMD EPYC 9R45).", "Our DFT code, r²SCAN DFPT Γ-point phonons, permittivity and Born charges with their ground state (4 atoms, 245 k-points, further k-points of its own for the field's response): 39 s on 4 vCPUs (Intel Xeon Platinum 8488C).", "pydefect, finite-size charge corrections, 17 runs: 2 to 3 s each on 4 vCPUs (AMD EPYC), summing to 38 s.", "Its runs, timed or not, include those on the perfect crystal, and any on an element, but not those behind its hull of competing phases."]}}